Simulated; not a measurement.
{"formula": "Bi3O3(PO4)", "space_group": "C2/m", "property": "relaxed structure and formation energy", "method": {"name": "r²SCAN", "program": "dft", "known_error": "On oxides and halides in our tests, it missed measured formation enthalpies by 0.07 eV per atom and volumes by 1% on average. Its competing phases and elements may have used any of our builds. Put on one zero, their energies agreed within 0.13 meV per atom in nine of ten, but about one magnetic run in fifty ended in another state."}, "notes": ["The values with spin–orbit coupling rest on a further run, with no atom moved. All the others leave it out. In our tests on four compounds of Pb, formation energies lay 0.12 eV per atom below measured enthalpies on average without the coupling, and 0.03 below with it.", "The hull is built from a list of measured and predicted phases of these elements, in the same method. Most of those were relaxed by a learned potential and then loosely by DFT, which in a few left the potential's cell as it was.", "Without spin–orbit coupling, which lowers free atoms of Tl, Pb, Bi and Po, the cohesive energy is too high.", "A label such as Bi1 counts that element's sites, in the structure's order.", "The formation energy is relative to rhombohedral Bi, black P (measured enthalpies usually start from red P or else from white P, which lies higher) and O₂ molecules.", "With spin–orbit coupling a gap in r²SCAN is usually too narrow, so it needn't be nearer the real one than the gap without."], "caution": "Some of these results are doubtful; see the notes after them.", "structure": {"cell": {"a": 12.803, "b": 13.483, "c": 11.868, "beta": 108.93}, "sites": [["Bi", "4g", 0, 0.1723, 0], ["Bi", "8j", 0.0027, 0.1663, 0.3129], ["Bi", "8j", 0.1492, 0.3383, 0.5539], ["Bi", "8j", 0.1755, 0.3432, 0.2305], ["Bi", "8j", 0.1738, 0.3464, 0.8944], ["P", "4i", 0.178, 0, 0.8761], ["P", "4i", 0.162, 0, 0.2582], ["P", "4i", 0.4798, 0, 0.6753], ["O", "4h", 0, 0.2332, 0.5], ["O", "4i", 0.1077, 0, 0.3573], ["O", "4i", 0.173, 0, 0.7448], ["O", "4i", 0.2998, 0, 0.9599], ["O", "4i", 0.2883, 0, 0.3136], ["O", "4i", 0.3527, 0, 0.6405], ["O", "4i", 0.4643, 0, 0.1893], ["O", "8j", -0.0043, 0.2752, 0.1632], ["O", "8j", 0.0091, 0.4039, 0.6207], ["O", "8j", 0.1227, 0.0955, 0.9002], ["O", "8j", 0.1267, 0.0956, 0.1841], ["O", "8j", 0.1688, 0.2483, 0.7208], ["O", "8j", 0.169, 0.2663, 0.0556], ["O", "8j", 0.1644, 0.2492, 0.3812]], "relaxed_in": "r²SCAN", "before_relaxation": {"source": "a calculated one from the Alexandria database", "space_group": "C2/m", "cell": {"a": 13.036, "b": 13.642, "c": 12.211, "beta": 108.93}, "sites": [["Bi", "4g", 0, 0.1804, 0], ["Bi", "8j", 0.0015, 0.1703, 0.308], ["Bi", "8j", 0.1474, 0.3329, 0.5531], ["Bi", "8j", 0.1765, 0.3422, 0.2294], ["Bi", "8j", 0.1848, 0.347, 0.8934], ["P", "4i", 0.1653, 0, 0.8718], ["P", "4i", 0.171, 0, 0.2543], ["P", "4i", 0.4934, 0, 0.681], ["O", "4h", 0, 0.2281, 0.5], ["O", "4i", 0.0815, 0, 0.3137], ["O", "4i", 0.1785, 0, 0.75], ["O", "4i", 0.2779, 0, 0.9702], ["O", "4i", 0.2835, 0, 0.3516], ["O", "4i", 0.3758, 0, 0.6872], ["O", "4i", 0.4218, 0, 0.196], ["O", "8j", 0.0024, 0.2771, 0.1629], ["O", "8j", 0.0045, 0.4046, 0.6159], ["O", "8j", 0.1045, 0.0955, 0.8846], ["O", "8j", 0.1597, 0.0943, 0.1791], ["O", "8j", 0.1636, 0.2502, 0.7232], ["O", "8j", 0.1675, 0.2657, 0.0543], ["O", "8j", 0.1705, 0.2517, 0.3813]]}}, "values": {"formation_energy_eV_per_atom": -1.736, "energy_above_hull_meV_per_atom": 0, "cohesive_energy_eV_per_atom": 4.47, "band_gap_eV": 2.79, "gap_is_direct": false, "least_direct_gap_eV": 2.98, "density_g_per_cm3": 7.92, "volume_Å3_per_atom": 14.68, "magnetic_order": "none", "formation_energy_with_spin_orbit_eV_per_atom": -1.6, "band_gap_with_spin_orbit_eV": 2.31, "least_direct_gap_with_spin_orbit_eV": 2.58, "dimensions_of_bonding": 3, "is_polar": false, "nearest_neighbours_Å": {"P–O": 1.53, "Bi–O": 2.21}, "neighbours": {"Bi1": "8 O (2 at 2.40, 2 at 2.41 and 4 at 2.48 Å)", "Bi2": "7 O at 2.26 to 2.71 Å [1 more O at 3.09 Å]", "Bi3": "7 O at 2.27 to 2.66 Å [1 more O at 3.17 Å]", "Bi4": "6 O (4 at 2.23 to 2.36 and 2 at 2.70 to 2.82 Å) [1 more O at 3.18 Å]", "Bi5": "8 O (6 at 2.21 to 2.69 and 2 at 3.04 to 3.09 Å) [2 more O at 3.34 to 3.38 Å]", "P1, P2 and P3": "4 O at 1.53 to 1.55 Å", "O1, O8, O12 and O13": "4 Bi at 2.21 to 2.44 Å", "O2, O3, O4, O5, O6 and O7": "1 P at 1.53 to 1.55 Å and 2 Bi at 2.58 to 2.82 Å", "O9 and O11": "1 P at 1.54 to 1.55 Å and 2 Bi at 2.36 to 2.71 Å", "O10": "1 P at 1.54 Å and 3 Bi (1 at 2.48, 1 at 2.69 and 1 at 3.04 Å)", "O14": "4 Bi at 2.23 to 2.55 Å"}, "shortest_distances_of_other_pairs_Å": {"Bi–P": 3.24, "Bi–Bi": 3.6}, "lowest_mixture_of_other_formulas": [{"formula": "Bi24O33(PO4)2", "space_group": "P222", "share_of_atoms": 0.554, "formation_energy_eV_per_atom": -1.444, "structure_is_by_analogy": true}, {"formula": "BiPO4", "space_group": "P2_1/c", "share_of_atoms": 0.446, "formation_energy_eV_per_atom": -2.089, "structure_is_from": "the Materials Project"}], "energy_above_that_mixture_meV_per_atom": -5}, "notes_on_the_results": {"notes": ["DFT reaches this structure both by itself and after a learned potential has taken the relaxation's first steps. No distortion of lower symmetry was looked for, except any that an order of spins or orbitals brings, so the crystal may be unstable against one.", "The crystal's relaxation moved far from the starting structure.", "Through its 6 to 8 O, each Bi shares faces with 0 to 4 Bi, edges with 4 to 5 Bi and 0 to 1 P, and corners with 0 to 6 Bi and 1 to 4 P. Through their 4 O, P1 and P2 each share edges with 2 Bi, and corners with 6 Bi. Through its 4 O, P3 shares corners with 8 Bi.", "No moments survive from a start with parallel spins.", "The band gap is indirect, from the zone-boundary point k = (0, 0, 0.5) to the zone-boundary point k = (0, 1, 0). The least direct gap lies at Γ. Here k is in the reciprocal axes of the conventional cell.", "Its band edges weren't searched for again with spin–orbit coupling, so its gap with that may be too wide.", "Without spin–orbit coupling, a wide gap in r²SCAN of an oxide of Bi is typically within about 10% of the measured edge of absorption."]}, "run_times": {"relaxation_and_ground_state": ["The learned potential PET-MAD, first guess at the structure, which DFT may not use (66 atoms): 17 s on 4 vCPUs (AMD EPYC).", "r²SCAN single point, 4 runs (66 atoms): from 10 s (9 k-points) to 39 s (45 k-points) on 16 vCPUs (Intel Xeon), summing to 92 s.", "r²SCAN relaxation, 3 runs (66 atoms): from 32 s (9 k-points, 9 steps) to 63 s (12 k-points, 10 steps) on 16 vCPUs (Intel Xeon), summing to 2.3 min.", "r²SCAN single point with band energies, 2 runs (66 atoms, 12 k-points): 40 s (bands at 34 k-points) and 1.9 min (bands at 58 k-points) on 16 vCPUs (Intel Xeon).", "r²SCAN+SOC single point with band energies (66 atoms, 9 k-points, bands at 11 k-points): 72 s on 16 vCPUs (Intel Xeon).", "Together these used 2.1 vCPU-hours."]}}